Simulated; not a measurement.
{"formula": "Ag5AuZn6", "space_group": "Cmmm", "property": "Mössbauer parameters", "of": {"nucleus": "197Au"}, "method": {"name": "r²SCAN", "program": "dft", "known_error": "Those of linear gold(I) were 11 to 38% too small, and those of square-planar gold(III) up to 1.9 mm/s off, most of all where the measured one is near zero."}, "notes": ["Spin–orbit coupling is left out, which can move the gradients at and beside Au. In our tests it moved some heavy elements' by next to nothing, and Bi's in Bi₂Se₃ by over half.", "The line was fitted to shifts from −1.47 to +2.45 mm/s, so one outside that range may be further off."], "caution": "Some of these results are doubtful; see the notes after them.", "structure": {"cell": {"a": 4.368, "b": 13.113, "c": 6.499}, "sites": [["Ag", "2a", 0, 0, 0], ["Ag", "4i", 0, 0.3334, 0], ["Ag", "4j", 0, 0.3296, 0.5], ["Au", "2d", 0, 0, 0.5], ["Zn", "4l", 0, 0.5, 0.2545], ["Zn", "8n", 0, 0.1651, 0.2494]], "relaxed_in": "r²SCAN", "starting_structure": "a calculated one from the Alexandria database"}, "values": {"sites": {"Au": {"isomer_shift_mm_per_s": null, "quadrupole_splitting_mm_per_s": 0.28}}}, "ground_state": {"method": "r²SCAN", "program": "dft", "energy_above_hull_meV_per_atom": 15, "magnetic_order": "none"}, "notes_on_the_results": {"notes": ["The parameters are for atoms at rest. Velocities are for the γ ray of 77.3 keV. The splitting has the sign of eQVzz, for the ground level's tabulated quadrupole moment Q of +547 mb (Stone, IAEA, INDC(NDS)-0833, 2021).", "At Au the isomer shift comes out as +2.56 mm/s.", "At Au, a coarser mesh of k-points changes the quadrupole splitting by 0.09 mm/s.", "So its gradient, in 10²¹ V/m², isn't given as a value: Vzz = +2.62 along c and η = 0.17.", "By Löwdin's projections in the DFT code, Au's d orbitals hold 9.78 electrons, and dxy + dx²−y² − (dxz + dyz)/2 − dz² is 0.00, with z along the axis of Vzz. These counts move charge from anions to cations, so they compare only between sites with like neighbours, and to about 0.03 electron. A positive imbalance makes Vzz more positive, but uneven p orbitals, which aren't counted, often outweigh it.", "The isomer shift is against a source in Pt, from the density at the nucleus by a straight line that is fitted to the measured shifts of 12 sites. It misses those by nearly a fifth of their range, so the shift isn't given as a value."]}, "run_times": {"this_property": ["r²SCAN single point with electric field gradients (12 atoms, 1,050 k-points): 76 s on 4 vCPUs (Intel Xeon).", "r²SCAN single point with electric field gradients on a coarser k-mesh as a check (12 atoms, 480 k-points): 56 s on 4 vCPUs (Intel Xeon).", "r²SCAN single point (12 atoms, 480 k-points): 3.3 min on 4 vCPUs (Intel Xeon).", "Together these used 22 vCPU-minutes."]}}